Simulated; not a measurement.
{"formula": "BaNiRhSb2", "space_group": "I-4m2", "property": "plasma frequency and Fermi velocity", "method": {"name": "r²SCAN", "program": "The DFT code and BoltzTraP2 26.3.1", "known_error": "In our tests on 28 metals, its plasma frequencies missed the measured ones by 13% in the median and were mostly too high, most of all in the magnets Fe and FeSn, at 1.7 and 2.6 times the measured."}, "notes": ["BoltzTraP2 interpolated the bands from 153 irreducible k-points. The sums over the Fermi surface are at 300 K, without spin–orbit coupling. The plasma frequency is Drude's, unscreened. All electrons are taken to have one mean free path λ, which isn't calculated. Correlations that make electrons heavier are left out."], "values": {"plasma_frequency_eV": 4.05, "rms_fermi_velocity_1e5_m_per_s": 4.5, "resistivity_times_mean_free_path_1e-16_ohm_m2": 14.4, "lowest_plasma_frequency_eV": 3.63, "highest_plasma_frequency_eV": 4.24, "resistivity_times_mean_free_path_along_best_axis_1e-16_ohm_m2": 12.2, "resistivity_times_mean_free_path_along_worst_axis_1e-16_ohm_m2": 22.0}, "structure": {"cell": {"a": 4.554, "c": 11.616}, "sites": [["Ba", "2a", 0, 0, 0], ["Ni", "2c", 0, 0.5, 0.25], ["Rh", "2d", 0, 0.5, 0.75], ["Sb", "4e", 0, 0, 0.3531]], "relaxed_in": "r²SCAN", "starting_structure": "a calculated one from the Alexandria database"}, "ground_state": {"method": "r²SCAN", "program": "dft", "energy_above_hull_meV_per_atom": 64, "magnetic_order": "none"}, "notes_on_the_results": {"notes": ["The plasma frequency is 4.24 eV in the ab plane and 3.63 along c, with a root mean square of 4.05. On their own k-mesh, these sums have 0.75 states per eV and atom at the Fermi level.", "The resistivity times λ is 12.2 × 10⁻¹⁶ Ω m² in the ab plane and 22.0 along c, with a harmonic mean of 14.4."]}, "run_times": {"this_property": ["r²SCAN single point with band energies, 3 runs (5 atoms, 400 k-points): from 20 s (bands at 65 k-points) to 43 s (bands at 320 k-points) on 4 vCPUs (AMD EPYC), summing to 89 s.", "BoltzTraP2, band interpolation and Boltzmann transport, 2 runs (5 atoms, 5 bands): 8 s (65 irreducible k-points) and 8 s (153 irreducible k-points) on 4 vCPUs (AMD EPYC).", "Together these used 7.0 vCPU-minutes."]}}